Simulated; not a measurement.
{"guest": "H", "face": "ε-TaN(10-11)", "about": "H in place of N, from the face inwards. That bears on whether it gathers at the face of a growing film of TaN, or is buried in it. The face was cut from the crystal with a = 5.21, c = 2.91 Å, with N outermost.", "method": "Plane-wave PAW DFT in VASP 6.6.1, with its usual datasets at 450 eV. rev-vdW-DF2 made the structures, from the proposals of the learned potential PET-MAD. RPBE, BEEF-vdW and r²SCAN+rVV10 are single points on those, with all lengths scaled to each one's own lattice. The face is an ideal one, in a small cell with no other defect, and energies are electronic unless they say otherwise. The slab is Ta45N45, 11.6 Å thick with its lowest 33 atoms held, in a cell of 0.84 nm² by 25.2 Å. Its k-mesh is 2×2 shifted for structures and 4×4 shifted for energies, which are extrapolated from a Gaussian smearing of 0.2 eV, and have a dipole correction. The slab's runs have no spin, and each state was tested for a magnet from one start in rev-vdW-DF2. Against rev-vdW-DF2's, lengths are +0.8% in RPBE, +0.4% in BEEF-vdW, -0.2% in r²SCAN+rVV10. The guest is counted from ½ H2, in the gas, and the atom that it replaces from NH3 less 3/2 H2, in the gas, which needn't be in equilibrium with this compound.", "search": "One N atom was replaced in each of 4 of its planes. At each site, PET-MAD relaxed 32 starts up to 1.5 Å off the site, and DFT the lowest one or two that stayed within 2.4 Å of it and left the other atoms on theirs. Any structure in which whole planes of the film had slid was set aside, even if lower, since these values are for the unfaulted film. The guest may be lower between the atoms, on top of the face, or where a neighbour has filled the site, none of which is sought here, and nor is any barrier.", "known_errors": ["Our check against measurements, mostly quoted ones, had only lone atoms in pure metals, with no halogen and only two on a lattice site. It added the interstitials' zero-point energies. For the deepest H's energy against the enthalpy of solution in the bulk, in 14 cases (H), rev-vdW-DF2 was off by a mean 0.11 eV (24% of their mean size), and by 21% in the changes between them, which met our mark. The first figure is 42% in RPBE, 52% in BEEF-vdW and 23% in r²SCAN+rVV10. For the face's state against the deepest, beside the enthalpy of segregation, in 15 cases (C, S, Si and H), rev-vdW-DF2 was off by a mean 0.29 eV (23% of their mean size), and by 56% in the changes between them, which missed our mark. The first figure is 25% in RPBE, 25% in BEEF-vdW and 30% in r²SCAN+rVV10. Those on a lattice site were off by 0.70 eV (50%) and 0.75 eV (79%), against measurements that we had marked beforehand as weak.", "In random samples, the differences between a case's states and tops moved by a mean 0.01 eV (1% of their mean size) and at most 0.10 eV, in 174 cases, with two more k-points each way in rev-vdW-DF2. Lone atoms' formation energies then moved by a mean 0.01 eV (1% of their mean size) and at most 0.14 eV, in 171 cases. The Bader charges' grid wasn't tested.", "Our DFT code, a second code with its own datasets, differed on the energies between states and tops by a mean 0.02 eV (1% of their mean size) and at most 0.14 eV, in 122 cases, and in r²SCAN+rVV10 by a mean 0.02 eV (1% of their mean size) and at most 0.15 eV, in 122 cases. It didn't repeat the formation energies.", "On lattice sites, a larger slab moved those differences in rev-vdW-DF2 by a mean 0.11 eV (13% of their mean size) and at most 0.53 eV, in 18 cases, and the formation energies by a mean 0.09 eV (5% of their mean size) and at most 0.59 eV, in 20 cases.", "Between the atoms, a larger slab moved those differences in rev-vdW-DF2 by a mean 0.08 eV (4% of their mean size) and at most 0.37 eV, in 9 cases, and the formation energies by a mean 0.05 eV (4% of their mean size) and at most 0.20 eV, in 9 cases.", "With three times the starts, on the same potential, 1 of 119 states and 1 of 15 tops were new or over 0.05 eV lower."], "sites": [{"site_under_the_outermost_atoms_Å": 0.0, "the_guest_lies": "at the side of the vacancy, whose own cost these energies include", "formation_energy_eV": {"rev-vdW-DF2": 1.5, "RPBE": 1.2, "BEEF-vdW": 1.47, "r²SCAN+rVV10": 1.5, "range": "0.30 eV, 21% of their mean size", "signs": "agree"}, "energy_over_that_at_4.8_Å_eV": {"rev-vdW-DF2": -1.5, "RPBE": -1.25, "BEEF-vdW": -1.38, "r²SCAN+rVV10": -1.6, "range": "0.35 eV, 24% of their mean size", "signs": "agree"}, "in_rev-vdW-DF2": {"move_off_the_site_Å": 1.7, "height_over_the_clean_face's_outermost_atoms_Å": 0.26, "nearest_neighbours_Å": {"Ta": [1.96, 1.97]}, "bader_charge_e": -0.56, "largest_move_of_a_film_atom_Å": 0.16, "it_and_its_neighbours_Å": "H 0.00 0.00 0.26; Ta 1.33 -1.16 -0.60; Ta -0.07 1.24 -1.27"}}, {"site_under_the_outermost_atoms_Å": 0.8, "the_guest_lies": "at the side of the vacancy, whose own cost these energies include", "formation_energy_eV": {"rev-vdW-DF2": 1.35, "RPBE": 0.9, "BEEF-vdW": 1.2, "r²SCAN+rVV10": 1.27, "range": "0.45 eV, 38% of their mean size", "signs": "agree"}, "energy_over_that_at_4.8_Å_eV": {"rev-vdW-DF2": -1.65, "RPBE": -1.55, "BEEF-vdW": -1.65, "r²SCAN+rVV10": -1.84, "range": "0.29 eV, 17% of their mean size", "signs": "agree"}, "in_rev-vdW-DF2": {"move_off_the_site_Å": 2.36, "height_over_the_clean_face's_outermost_atoms_Å": 0.48, "nearest_neighbours_Å": {"Ta": [1.95, 2.08]}, "bader_charge_e": -0.51, "largest_move_of_a_film_atom_Å": 0.14, "it_and_its_neighbours_Å": "H 0.00 0.00 0.48; Ta -0.21 1.67 -0.51; Ta 0.57 -1.54 -0.80"}}, {"site_under_the_outermost_atoms_Å": 2.4, "the_guest_lies": "in the site", "formation_energy_eV": {"rev-vdW-DF2": 2.51, "RPBE": 2.0, "BEEF-vdW": 2.37, "r²SCAN+rVV10": 2.59, "range": "0.59 eV, 25% of their mean size", "signs": "agree"}, "energy_over_that_at_4.8_Å_eV": {"rev-vdW-DF2": -0.49, "RPBE": -0.45, "BEEF-vdW": -0.48, "r²SCAN+rVV10": -0.51, "range": "0.06 eV, 12% of their mean size", "signs": "agree"}, "in_rev-vdW-DF2": {"move_off_the_site_Å": 0.14, "height_over_the_clean_face's_outermost_atoms_Å": -2.35, "nearest_neighbours_Å": {"Ta": [2.08, 2.08, 2.12, 2.15, 2.22]}, "bader_charge_e": -0.58, "largest_move_of_a_film_atom_Å": 0.1, "it_and_its_neighbours_Å": "H 0.00 0.00 -2.35; Ta -1.49 0.47 -3.72; Ta 1.76 0.65 -3.25; Ta 0.00 -2.04 -2.92; Ta 0.88 -0.70 -0.52; Ta -0.57 1.82 -1.21"}}, {"site_under_the_outermost_atoms_Å": 4.8, "the_guest_lies": "in the site", "formation_energy_eV": {"rev-vdW-DF2": 3.0, "RPBE": 2.45, "BEEF-vdW": 2.85, "r²SCAN+rVV10": 3.1, "range": "0.65 eV, 23% of their mean size", "signs": "agree"}, "in_rev-vdW-DF2": {"move_off_the_site_Å": 0.1, "height_over_the_clean_face's_outermost_atoms_Å": -4.74, "nearest_neighbours_Å": {"Ta": [2.05, 2.16, 2.16, 2.17, 2.17]}, "bader_charge_e": -0.62, "largest_move_of_a_film_atom_Å": 0.1, "it_and_its_neighbours_Å": "H 0.00 0.00 -4.74; Ta 1.69 0.64 -5.71; Ta -1.53 0.47 -6.19; Ta 0.83 -0.76 -2.89; Ta -0.63 1.79 -3.69; Ta -0.07 -2.08 -5.35"}}], "doubts": ["Some of these results are doubtful; see the notes after them."], "notes_on_the_results": {"doubts": ["The state at 2.4 Å isn't the lowest that was found. A structure with the guest over 2.4 Å from the site lies 0.60 eV lower, in rev-vdW-DF2 on the structures' mesh, and such structures weren't sought for themselves."]}, "run_times": ["rev-vdW-DF2 single points on a crystal at several volumes in VASP (6 atoms): 472 s on 16 vCPUs (AMD EPYC).", "RPBE single points on a crystal at several volumes in VASP (6 atoms): 100 s on 16 vCPUs (AMD EPYC).", "BEEF-vdW single points on a crystal at several volumes in VASP (6 atoms): 478 s on 16 vCPUs (AMD EPYC).", "r²SCAN+rVV10 single points on a crystal at several volumes in VASP (6 atoms): 345 s on 16 vCPUs (Intel Xeon).", "a search with the learned potential PET-MAD, 5 runs (90 atoms): 40 to 92 s each on 16 vCPUs (AMD EPYC, Intel Xeon).", "rev-vdW-DF2 relaxation of a slab in VASP, with the learned potential PET-MAD choosing the steps, 11 runs (90 atoms): 694 to 1,085 s each on 16 vCPUs (AMD EPYC, Intel Xeon).", "rev-vdW-DF2 single point on a slab in VASP, with Bader's charges by critic2, 6 runs (90 atoms): 984 to 1,608 s each on 16 vCPUs (AMD EPYC, Intel Xeon).", "RPBE, BEEF-vdW and r²SCAN+rVV10 single points on a slab in VASP, 5 runs (90 atoms): 4,504 to 8,388 s each on 16 vCPUs (AMD EPYC, Intel Xeon).", "rev-vdW-DF2 test for spin in VASP, 5 runs (90 atoms): 1,123 to 8,697 s each on 16 vCPUs (AMD EPYC, Intel Xeon).", "rev-vdW-DF2 relaxation of a molecule, and its single points in four functionals, in VASP, 2 runs (2 to 4 atoms): 132 to 197 s each on 16 vCPUs (AMD EPYC, Intel Xeon)."]}